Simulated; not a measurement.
{"formula": "NaBrO3", "space_group": "P2_13", "property": "the electronic and static permittivities, Born charges and optical vibrations at Γ", "method": {"name": "the dielectric response, starting from the crystal as relaxed in HSE06+D3", "program": "our DFT code", "run_in": "HSE06+D3", "as_run": ["Our DFT code calculated the response to a field and the vibrations at Γ by perturbation theory in HSE06+D3, for the relaxed crystal. The force constants come from a coarser k-mesh than usual, and are corrected by the change that r²SCAN shows between the two."], "by_quantity": ["birefringence: HSE06+D3, of the electrons alone, at long wavelengths; in size", "refractive index: HSE06+D3, of the electrons alone, at long wavelengths"], "in_general": "Perturbation theory gives the electronic permittivity and, except in most magnets, the Born charges. Where it can't take the ground state's functional, another stands in. Harmonic vibrations give the ions' part. Against measurements, r²SCAN's electronic permittivity was typically 5% off (HSE06's 2%), at worst 31% high or 66% low, and the top frequency 3%. Across 120 crystals, r²SCAN's static permittivity was typically 4% off below 20, and 21% above. Our DFT code gives the electrons' response and force constants. A repeat uses VASP. Our own scripts take slopes where runs give only forces or Berry phases, impose symmetry and sum rules, find the modes, and apply Gonze and Lee's formulas."}, "notes": ["Our DFT code calculated the response to a field and the vibrations at Γ by perturbation theory in HSE06+D3, for the relaxed crystal. The force constants come from a coarser k-mesh than usual, and are corrected by the change that r²SCAN shows between the two."], "structure": {"cell": {"a": 6.617}, "sites": [["Na", "4a", 0.0785, 0.0785, 0.0785], ["Br", "4a", 0.4027, 0.4027, 0.4027], ["O", "12b", 0.0038, 0.215, 0.4029]], "relaxed_in": "HSE06+D3", "starting_structure": "a measured one from the Crystallography Open Database"}, "values": {"electronic_permittivity": 2.57, "static_permittivity": 5.6, "refractive_index": 1.603, "birefringence": 0, "lowest_optical_vibration_at_Γ_in_cm⁻¹": 71, "highest_vibration_at_Γ_without_the_longitudinal_shift_in_cm⁻¹": 874, "highest_vibration_at_Γ_with_the_longitudinal_shift_in_cm⁻¹": 892}, "notes_on_the_results": {"notes": ["Electronic permittivity ε∞, with the ions held: 2.57. Well below the gap and above the vibrations, the mean gives a refractive index of 1.603.", "Born charges in e, as means over directions: Na +1.16, Br +2.56 (principal values +2.04, +2.82 and +2.82), O −1.24 (principal values −2.02, −0.88 and −0.82).", "Static permittivity, with the ions free and the cell held: 5.59. Of the 3.02 that the ions add to the mean, 0.77 comes from the vibration at 164 cm⁻¹ (kinetic energy 56% Na and 38% O), 0.58 from that at 84 cm⁻¹ (45% Br, 34% O and 21% Na) and 0.47 from that at 144 cm⁻¹ (66% O and 31% Na). The polar vibrations' mean frequency, weighted by what each adds and taken over inverse squares, is 141 cm⁻¹.", "Optical vibrations at Γ, without the longitudinal shift, run from 71 to 874 cm⁻¹, and number 57. The lowest one's kinetic energy is 47% Br, 38% O and 15% Na, and the highest one's 86% O and 14% Br. With the field that a long polar wave brings, the highest frequency in any direction is 892 cm⁻¹, and that vibration's kinetic energy is 80% O and 20% Br."]}, "run_times": {"this_calculation": ["Our DFT code, HSE06+D3 DFPT Γ-point phonons with their ground state (20 atoms, 3×3×3 k-mesh): 7.2 min on 32 vCPUs (AMD EPYC).", "Our DFT code, r²SCAN DFPT Γ-point phonons with their ground state, 2 runs (20 atoms): 61 s (3×3×3 k-mesh) and 65 s (32 k-points) on 16 vCPUs (AMD EPYC).", "Our DFT code, HSE06 single point (20 atoms, 3×3×3 k-mesh): 25 s on 16 vCPUs (Intel Xeon).", "Our DFT code, HSE06 DFPT permittivity and Born charges with their ground state (20 atoms, 3×3×3 k-mesh): 73 s on 32 vCPUs (Intel Xeon).", "Together these used 5.2 vCPU-hours."]}}